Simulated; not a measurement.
{"formula": "Ca3Ti2O7", "space_group": "Cmc2_1", "property": "point defect", "of": {"defect": "O vacancy", "site": ["O", "4a", 0, 0.3215, 0.5516]}, "method": {"name": "r²SCAN supercell at one k-point, searched from several starting structures in PBEsol, corrected for its size, and set against HSE06's band edges", "program": "VASP 6.6.1, with our DFT code for the band edges and the permittivity, and pydefect 0.10.1 for the correction", "known_error": "Seven anion vacancies' levels were 0.6 eV from measured ones on average; formation energies were 0.5 eV off for Schottky and Frenkel pairs, nearly all in halides, and a like calculation of neutral oxygen vacancies was 0.8 eV off."}, "notes": ["In such a compound of Ti, HSE06's gap may be too wide as well as too narrow, and the levels' depths err with it. The edges' error also passes into the formation energies of charged states, and of those with a shallow or localised carrier.", "The remaining notes are on the crystal's structure and ground state.", "The gap in r²SCAN is typically 20 to 30% too narrow, by our tests."], "caution": "Some of these results are doubtful; see the notes after them.", "values": {"host_band_gap_eV": 4.06, "stable_charges": [2, 1, 0], "further_charges_may_be_stable": true, "transition_levels": [{"charges": "+2/+1", "above_valence_band_eV": 4.05, "below_conduction_band_eV": 0.01, "kind": "shallow donor"}, {"charges": "+1/0", "above_valence_band_eV": 4.06, "below_conduction_band_eV": 0.0, "kind": "shallow donor"}], "formation_energy_with_fermi_level_at_valence_band_top_eV": {"+2": -7.07, "+1": -3.02, "0": 1.04}, "formation_energy_with_fermi_level_in_mid_gap_eV": -3.0, "growth_for_these_energies": {"favours_the_defect": "most", "chemical_potentials_from_elements_at_0_K_eV": {"O": -5.16}, "in_equilibrium_with": ["the phases into which the crystal would decompose, in its place", "solid Ca₂TiO₄ (structure by analogy)", "solid TiO from the Materials Project"]}, "opposite_growth": {"chemical_potentials_from_elements_at_0_K_eV": {"O": -1.1}, "in_equilibrium_with": ["the phases into which the crystal would decompose, in its place", "O₂ gas at 1000 K and 1 bar"], "adds_to_formation_energy_eV": 4.06}}, "structure": {"cell": {"a": 19.385, "b": 5.406, "c": 5.451}, "sites": [["Ca", "4a", 0, 0.2462, 0], ["Ca", "8b", 0.1876, 0.2415, 0.0761], ["Ti", "8b", 0.0996, 0.2499, 0.5438], ["O", "4a", 0, 0.3215, 0.5516], ["O", "8b", 0.0843, 0.0388, 0.2446], ["O", "8b", 0.1121, 0.4601, 0.824], ["O", "8b", 0.1976, 0.1861, 0.5164]], "relaxed_in": "r²SCAN", "starting_structure": "a calculated one from the Materials Project"}, "ground_state": {"method": "r²SCAN", "program": "our DFT code", "energy_above_hull_meV_per_atom": 11, "magnetic_order": "none"}, "notes_on_the_results": {"notes": ["Charges from +2 to 0 were calculated, in a supercell of 96 atoms whose images lie 10.9 Å apart. There, at one mean-value k-point, away from Γ, VASP relaxed seven defect structures with PBEsol, and then, with r²SCAN, the best at each charge that the defect held. A relaxation stops, often at its first step in the second functional, once it is predicted to gain under 4 meV more in the first or 8 meV in the second, and that gain is counted. One that runs out of steps may have up to 50 meV left. The size correction (after Kumagai and Oba) uses a static permittivity of 25 to 100 by axis. Of three sites it is on the one that is lowest at a charge of +2, by 0.51 and 0.51 eV in PBEsol. Its other charges were started only there, and on another site its levels may differ. Of the four sites that O has, only three were calculated.", "Aligned by the mean electrostatic potential, HSE06's valence-band top lies 0.70 eV below r²SCAN's, and its conduction-band bottom 0.47 eV above r²SCAN's, whose gap is 2.89 eV with the supercell's settings. Unless it is said below, a deep level stays put while those edges move, so its depth changes by that edge's shift.", "The level (+2/+1) is shallow: no deeper state of its electron was found by a search that began in PBEsol, and a hydrogen-like model with a calculated band mass of 0.93 free-electron masses binds it by roughly 0.013 eV. The level (+1/0) is shallow: no deeper state of its electron was found by a search that began in PBEsol, and a hydrogen-like model with a calculated band mass of 0.93 free-electron masses binds it by under 0.01 eV.", "At a charge of +2, its 2 nearest Ti (at first 1.97 Å away) move about 0.2 Å outwards, and its nearest Ca (at first 2.35 Å away) moves about 0.2 Å outwards.", "These energies put the crystal 11 meV per atom above its competing phases of other formulas, which is within the functional's error, so it is taken as level with them, which narrows the chemical potentials' range or fixes them.", "No run was made at a negative charge, since the search stops where PBEsol shows no level of the defect's own for more electrons, so such a state isn't ruled out.", "O₂ is taken as no richer than at 1000 K and 1 bar, and all else is at 0 K. With the Fermi level less than 3.53 eV above the valence-band top its energy is below zero, so it would form until it had pushed the Fermi level back."]}, "run_times": {"this_property": ["Our DFT code, r²SCAN single point (24 atoms, 36 k-points): 16 s on 4 vCPUs (AMD EPYC).", "Our DFT code, HSE06 single point with band energies (24 atoms, 36 k-points, bands at 3 k-points): 1.9 min on 16 vCPUs (AMD EPYC).", "Our DFT code, r²SCAN single point with band energies (24 atoms, 72 k-points, bands at 4 k-points): 28 s on 4 vCPUs (AMD EPYC).", "Our DFT code, r²SCAN DFPT Γ-point phonons, permittivity and Born charges with their ground state (24 atoms, 75 k-points, further k-points of its own for the field's response): 2.0 min on 16 vCPUs (AMD EPYC).", "pydefect, finite-size charge corrections, 9 runs: 2 to 4 s each on 4 vCPUs, summing to 26 s.", "Its runs, timed or not, include those on the perfect crystal, and any on an element, but not those behind its hull of competing phases."]}}